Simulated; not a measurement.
{"formula": "La2IrPdAu", "space_group": "P4/nmm", "property": "plasma frequency and Fermi velocity", "method": {"name": "r²SCAN", "program": "The DFT code and BoltzTraP2 26.3.1", "known_error": "In our tests on 28 metals, its plasma frequencies missed the measured ones by 13% in the median and were mostly too high, most of all in the magnets Fe and FeSn, at 1.7 and 2.6 times the measured."}, "notes": ["BoltzTraP2 interpolated the bands from 216 irreducible k-points. The sums over the Fermi surface are at 300 K, without spin–orbit coupling. The plasma frequency is Drude's, unscreened. All electrons are taken to have one mean free path λ, which isn't calculated. Correlations that make electrons heavier are left out."], "values": {"plasma_frequency_eV": 3.78, "rms_fermi_velocity_1e5_m_per_s": 6.22, "resistivity_times_mean_free_path_1e-16_ohm_m2": 22.1, "lowest_plasma_frequency_eV": 2.45, "highest_plasma_frequency_eV": 4.29, "resistivity_times_mean_free_path_along_best_axis_1e-16_ohm_m2": 17.4, "resistivity_times_mean_free_path_along_worst_axis_1e-16_ohm_m2": 48.3}, "structure": {"origin_choice": 2, "cell": {"a": 4.281, "c": 13.235}, "sites": [["La", "2c", 0.25, 0.25, 0.1796], ["La", "2c", 0.25, 0.25, 0.6097], ["Ir", "2c", 0.25, 0.25, 0.3843], ["Pd", "2a", 0.75, 0.25, 0], ["Au", "2c", 0.25, 0.25, 0.8624]], "relaxed_in": "r²SCAN", "starting_structure": "a calculated one from the Alexandria database"}, "ground_state": {"method": "r²SCAN", "program": "dft", "energy_above_hull_meV_per_atom": 79, "magnetic_order": "none"}, "notes_on_the_results": {"notes": ["The plasma frequency is 4.29 eV in the ab plane and 2.45 along c, with a root mean square of 3.78. On their own k-mesh, these sums have 0.34 states per eV and atom at the Fermi level.", "The resistivity times λ is 17.4 × 10⁻¹⁶ Ω m² in the ab plane and 48.3 along c, with a harmonic mean of 22.1."]}, "run_times": {"this_property": ["r²SCAN single point with band energies (10 atoms, 243 k-points, bands at 45 k-points): 18 s on 4 vCPUs (Intel Xeon).", "r²SCAN single point with band energies, 4 runs (10 atoms, 243 k-points): from 16 s (bands at 98 k-points) to 45 s (bands at 320 k-points) on 16 vCPUs (Intel Xeon), summing to 2.0 min.", "BoltzTraP2, band interpolation and Boltzmann transport, 3 runs (10 atoms, 5 bands): from 3 s (45 irreducible k-points) to 3 s (216 irreducible k-points) on 4 vCPUs (AMD EPYC), summing to 9 s.", "Together these used 34 vCPU-minutes."]}}